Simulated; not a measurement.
{"formula": "Sm2Zn17", "space_group": "R-3m", "property": "electric field gradients and quadrupole couplings", "method": {"name": "r²SCAN", "program": "our DFT code", "known_error": "In our tests on 74 crystals, 83 quadrupole couplings of various elements lay typically 10% from the measured ones, and within 25% four times in five, though small ones can be far off."}, "notes": ["The gradients are for atoms at rest. Vzz is the tensor's principal value of largest size. A coupling is the size of eQVzz/h, for the isotope's tabulated quadrupole moment Q (Stone, IAEA, INDC(NDS)-0833, 2021). A site's number counts its element's sites in the structure's order.", "In our tests on five metals of lanthanides with 4f in the core, each relaxed in both codes, our DFT code's and VASP's gradients at atoms other than the lanthanide and Pt differed by up to a quarter, and small ones and their asymmetries by more.", "Any hyperfine field from the 4f moments of Sm is left out.", "The remaining notes are on the crystal's structure and ground state.", "Sm is calculated as trivalent, with its 4f electrons held in the core, so their moment and levels are left out. Its PAW file is pslibrary's, regenerated with an added f projector that was set by agreement with VASP."], "caution": "Some of these results are doubtful; see the notes after them.", "structure": {"cell": {"a": 8.898, "c": 13.02}, "sites": [["Sm", "6c", 0, 0, 0.3355], ["Zn", "6c", 0, 0, 0.0986], ["Zn", "9d", 0.5, 0, 0.5], ["Zn", "18f", 0.2935, 0, 0], ["Zn", "18h", 0.1629, 0.8371, 0.4871]], "relaxed_in": "r²SCAN", "starting_structure": "a measured one from the Crystallography Open Database"}, "values": {"sites": {"Sm": {"Vzz_1e21_V_per_m2": null}, "Zn1": {"Vzz_1e21_V_per_m2": -3.01, "asymmetry": 0.0, "Vzz_axis": "along c (towards a neighbouring Zn)", "isotope": "67Zn", "quadrupole_coupling_size_MHz": 8.87, "highest_NQR_line_MHz": 2.66}, "Zn2": {"Vzz_1e21_V_per_m2": -1.48, "asymmetry": 0.2, "Vzz_axis": "at 40° to its shortest bond (to Zn)", "isotope": "67Zn", "quadrupole_coupling_size_MHz": 4.36, "highest_NQR_line_MHz": 1.3}, "Zn3": {"Vzz_1e21_V_per_m2": -3.43, "asymmetry": 0.64, "Vzz_axis": "at 50° to its shortest bond (to Zn)", "isotope": "67Zn", "quadrupole_coupling_size_MHz": 10.1, "highest_NQR_line_MHz": 2.84}, "Zn4": {"Vzz_1e21_V_per_m2": 1.28, "asymmetry": 0.27, "Vzz_axis": "at 85° to its shortest bond (to Zn)", "isotope": "67Zn", "quadrupole_coupling_size_MHz": 3.78, "highest_NQR_line_MHz": 1.12}}}, "ground_state": {"method": "r²SCAN", "program": "our DFT code", "energy_above_hull_meV_per_atom": 0, "magnetic_order_without_4f_moments": "none"}, "notes_on_the_results": {"notes": ["In 10²¹ V/m², Vzz comes out as −1.12 (asymmetry 0.00) at Sm. That isn't given as a value, since the 4f electrons are frozen as a round shell, which leaves out their own gradient.", "At Zn2, a coarser mesh of k-points changes the gradient by 6%."]}, "run_times": {"this_property": ["Our DFT code, r²SCAN single point with electric field gradients, 2 runs (19 atoms): 16 s (400 k-points) and 29 s (686 k-points) on 16 vCPUs (AMD EPYC)."]}}